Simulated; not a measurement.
{"formula": "NaBaZrF7", "space_group": "Pnma", "property": "effective masses", "method": {"name": "r²SCAN without spin–orbit coupling or phonons, as the bare bands' conductivity masses, averaged over each edge's carriers at 300 K", "program": "The DFT code and BoltzTraP2 26.3.1"}, "notes": ["A carrier's mass is the harmonic mean over directions.", "The distance to the next band is the least at one k-point, among the states within 0.1 eV of the edge.", "A density-of-states mass gives the effective density of states at 300 K, and can lie under the conductivity mass where a band isn't parabolic.", "Values are capped at 50 mₑ. A heavier mass is only rough, and the interpolation's noise can make it far too light.", "Coordinates of k are in the reciprocal axes of the conventional cell.", "The remaining notes are on the crystal's structure and ground state.", "The gap of a halide in r²SCAN is typically 25 to 35% too narrow, by our tests."], "caution": "Some of these results are doubtful; see the notes after them.", "values": {"electron_mass_mₑ": 16, "electron_masses_by_direction_mₑ": {"along b": 6.3, "along c": "over 50", "along a": "over 50"}, "electron_density_of_states_mass_mₑ": 15, "effective_density_of_conduction_states_at_300_K_per_cm3": 1.5e+21, "conduction_bottom_at": "near k = (0.33, 0, 0)", "distance_to_the_next_conduction_band_eV": 0.0, "hole_mass_mₑ": 20, "hole_masses_by_direction_mₑ": {"along a": 9.5, "along b": 27, "along c": "over 50"}, "hole_density_of_states_mass_mₑ": 17, "effective_density_of_valence_states_at_300_K_per_cm3": 1.8e+21, "valence_top_at": "near k = (0, 0.42, 0)", "distance_to_the_next_valence_band_eV": 0.0}, "structure": {"cell": {"a": 9.064, "b": 5.539, "c": 11.132}, "sites": [["Na", "4c", 0.136, 0.25, 0.0543], ["Ba", "4c", 0.0278, 0.25, 0.6728], ["Zr", "4c", 0.2517, 0.25, 0.3596], ["F", "4c", 0.0203, 0.25, 0.3293], ["F", "8d", 0.0745, 0.5176, 0.8879], ["F", "8d", 0.1703, 0.0088, 0.4839], ["F", "8d", 0.2222, 0.0033, 0.2235]], "relaxed_in": "r²SCAN", "starting_structure": "a measured one from the Crystallography Open Database"}, "ground_state": {"method": "r²SCAN", "program": "dft", "energy_above_hull_meV_per_atom": 0, "magnetic_order": "none"}, "notes_on_the_results": {"notes": ["Electrons, whose edge lies at a point near k = (0.33, 0, 0): 6.27 mₑ along b, 57 along c and 76 along a, with a harmonic mean of 15.8. Their density-of-states mass, with all bands and valleys, is 15.1 mₑ. At the edge's own wavevector, the next band lies 0.01 eV higher. Among the states within 0.1 eV of the edge, that vertical distance falls to zero.", "Holes, whose edge lies at a point near k = (0, 0.42, 0): 9.54 mₑ along a, 26.9 along b and 110 along c, with a harmonic mean of 19.9. Their density-of-states mass, with all bands and valleys, is 17.2 mₑ. At the edge's own wavevector, the next band lies 0.01 eV lower. Among the states within 0.1 eV of the edge, that vertical distance falls to zero."], "on_the_method": {"known_error": "We have no test on bands as narrow as its electrons' and holes', whose masses depend strongly on the functional, and whose real carriers often hop as small polarons."}}, "run_times": {"this_property": ["r²SCAN single point with band energies, 5 runs (40 atoms, 16 k-points): from 20 s (bands at 26 k-points) to 2.1 min (bands at 320 k-points) on 16 vCPUs (AMD EPYC), summing to 5.6 min.", "r²SCAN single point with band energies (40 atoms, 16 k-points, bands at 2 k-points): 21 s on 4 vCPUs (AMD EPYC).", "BoltzTraP2, band interpolation and Boltzmann transport (40 atoms, 22 bands, 138 irreducible k-points): 4 s on 4 vCPUs (AMD EPYC).", "Together these used 92 vCPU-minutes."]}}